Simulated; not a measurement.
{"series": "AlH(CH3CH(CH3)O)*, on the clean faces of conductors", "what_changes": "the face", "about": "These values are gathered from the members' own records, and the series may have further members that aren't given here. A pair of members is compared in the methods that have both. The methods disagree on it if two put it in opposite orders, each by more than any stated margin, and it's otherwise too close to tell if one is within that margin. Signs are counted likewise. A percentage is null where the mean size is within the margin. Agreement between methods doesn't show that they're right.", "quantities": [{"quantity": "the energy of Al(solid) + 3 CH4(g) + H2O(g) → AlH(CH3CH(CH3)O)* + 3 H2(g), in eV", "methods_and_checks": ["Plane-wave PAW DFT. rev-vdW-DF2 made the structures and vibrations, from starts that learned potentials proposed, and r²SCAN+rVV10, optB88-vdW and RPBE are single points on those structures. optB88-vdW is close kin to rev-vdW-DF2, so their agreement shows little, and RPBE has no dispersion, so it binds large fragments too weakly. A star marks what is adsorbed. Each fragment is alone in its cell on a clean face, where a film that grows is crowded and rough. Energies are electronic, with no zero-point energy unless they say so. Against 9 binding energies of H, O and small molecules on Ru, Rh and Ir, derived from measurements, the mean absolute error was 0.33 eV (29% of the mean size) in rev-vdW-DF2, 0.49 (43%) in r²SCAN+rVV10, 0.33 (29%) in optB88-vdW and 0.29 (25%) in RPBE. In rev-vdW-DF2, all of them were too strong. RPBE's error is mostly that of NH₃ and two alkanes, which it binds too weakly or not at all. In rev-vdW-DF2, 7 differences between them of over 0.2 eV (0.61 on average) were 25% off, and 100% had the right sign. So rev-vdW-DF2 missed our pass mark (0.2 eV and 25%, with differences under 50% off and 85% right in sign). Trends between faces are barely tested. No measured case had a halogen, a precursor or a large ligand, or was on Mo or a compound. In all 26 whole reactions that were checked against tabulated enthalpies (of metal halides, carbonyls and RuO₄), all four methods put the way from the gaseous precursor to the film too far uphill, by a mean 1.6 to 1.9 eV a molecule (47% to 57% of the mean size). Their spread doesn't show this error, and how it's shared among the steps is unknown."], "members": [{"member": "Al₃Ti(110)", "rev-vdW-DF2": 0.0, "r²SCAN+rVV10": 0.15, "optB88-vdW": -0.22, "RPBE": 1.26}, {"member": "γ-TiAl(110)", "rev-vdW-DF2": -0.06, "r²SCAN+rVV10": 0.06, "optB88-vdW": -0.29, "RPBE": 1.21}], "agreement": {"margin": 0.05, "all methods but RPBE": {"on_each_member's_sign": {"agree": 0, "disagree": 2}, "on_each_pair's_order": {"agree": 1, "disagree": 0}}, "all methods": {"on_each_member's_sign": {"agree": 0, "disagree": 2}, "on_each_pair's_order": {"agree": 0, "disagree": 0, "too_close_to_tell": 1}}, "r²SCAN+rVV10 against rev-vdW-DF2": {"on_each_member's_sign": {"agree": 0, "disagree": 1, "too_close_to_tell": 1}, "on_each_pair's_order": {"agree": 1, "disagree": 0}, "mean_difference": 0.135, "mean_absolute_difference_as_percent_of_the_mean_size": null, "mean_absolute_difference_in_changes_between_members_as_percent_of_their_mean_size": 50.0}, "optB88-vdW against rev-vdW-DF2": {"on_each_member's_sign": {"agree": 1, "disagree": 0, "too_close_to_tell": 1}, "on_each_pair's_order": {"agree": 1, "disagree": 0}, "mean_difference": -0.225, "mean_absolute_difference_as_percent_of_the_mean_size": null, "mean_absolute_difference_in_changes_between_members_as_percent_of_their_mean_size": 16.7}, "RPBE against rev-vdW-DF2": {"on_each_member's_sign": {"agree": 0, "disagree": 1, "too_close_to_tell": 1}, "on_each_pair's_order": {"agree": 0, "disagree": 0, "too_close_to_tell": 1}, "mean_difference": 1.27, "mean_absolute_difference_as_percent_of_the_mean_size": null, "mean_absolute_difference_in_changes_between_members_as_percent_of_their_mean_size": 16.7}}}]}